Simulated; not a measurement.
{"formula": "YZrGa4", "space_group": "I-4m2", "property": "electric field gradients and quadrupole couplings", "method": {"name": "r²SCAN", "program": "dft", "known_error": "In our tests on 74 crystals, 83 quadrupole couplings of various elements lay typically 10% from the measured ones, and within 25% four times in five, though small ones can be far off."}, "notes": ["The gradients are for atoms at rest. Vzz is the tensor's principal value of largest size. A coupling is the size of eQVzz/h, for the isotope's tabulated quadrupole moment Q (Stone, IAEA, INDC(NDS)-0833, 2021). A site's number counts its element's sites in the structure's order."], "caution": "Some of these results are doubtful; see the notes after them.", "structure": {"cell": {"a": 4.022, "c": 14.345}, "sites": [["Y", "2a", 0, 0, 0], ["Zr", "2c", 0, 0.5, 0.25], ["Ga", "4e", 0, 0, 0.4159], ["Ga", "4f", 0, 0.5, 0.6692]], "relaxed_in": "r²SCAN", "starting_structure": "a calculated one from the Alexandria database"}, "values": {"sites": {"Y": {"Vzz_1e21_V_per_m2": 1.48, "asymmetry": 0.0}, "Zr": {"Vzz_1e21_V_per_m2": -0.11, "asymmetry": 0.0, "isotope": "91Zr", "quadrupole_coupling_size_MHz": 0.468, "highest_NQR_line_MHz": 0.14}, "Ga1": {"Vzz_1e21_V_per_m2": -1.52, "asymmetry": 0.21, "Vzz_axis": "at right angles to c", "isotope": "69Ga", "quadrupole_coupling_size_MHz": 6.29, "highest_NQR_line_MHz": 3.17}, "Ga2": {"Vzz_1e21_V_per_m2": 1.81, "asymmetry": 0.52, "Vzz_axis": "at right angles to c", "isotope": "69Ga", "quadrupole_coupling_size_MHz": 7.47, "highest_NQR_line_MHz": 3.9}}}, "ground_state": {"method": "r²SCAN", "program": "dft", "energy_above_hull_meV_per_atom": 70, "magnetic_order": "none"}, "notes_on_the_results": {"notes": ["By Löwdin's projections, Ga1's p orbital along the axis of Vzz holds 0.80 electrons, and the two across it 0.83 each on average; Ga2's p orbital along the axis of Vzz holds 0.87 electrons, and the two across it 0.80 each on average. These counts move charge from anions to cations, so they compare only between sites with like neighbours, and to about 0.03 electron. In our tests an imbalance of under 0.2 electron followed the gradient poorly.", "At Y and Zr, a coarser mesh of k-points may change the gradient by up to a quarter, or by 0.04 × 10²¹ V/m² where it is small."]}, "run_times": {"this_property": ["r²SCAN single point with electric field gradients (6 atoms, 3,200 k-points): 14 s on 16 vCPUs (Intel Xeon).", "r²SCAN single point with electric field gradients (6 atoms, 1,728 k-points): 47 s on 4 vCPUs (Intel Xeon).", "r²SCAN single point (6 atoms, 800 k-points): 21 s on 4 vCPUs (Intel Xeon).", "Together these used 8.3 vCPU-minutes."]}}